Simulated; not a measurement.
{"formula": "ZrF4·3H2O", "space_group": "P2_1/c", "property": "relaxed structure and formation energy", "method": {"name": "r²SCAN+rVV10", "program": "dft", "known_error": "On molecular and organic crystals with hydrogen in our tests, none with a Hubbard U, it put 14 formation energies 0.1 eV per atom below their measured enthalpies, and made volumes 5% too small, on average. Its competing phases and elements may have used any of our builds. Put on one zero, their energies agreed within 0.13 meV per atom in nine of ten, but about one magnetic run in fifty ended in another state."}, "notes": ["The hull is built from a list of measured and predicted phases of these elements, in the same method. Most of those were relaxed by a learned potential and then loosely by DFT, which in a few left the potential's cell as it was.", "In our tests the cohesive energies of 22 transition metals missed by 0.4 eV per atom on average, and a compound carries its elements' errors in proportion.", "The formation energy leaves out zero-point energy, which matters with so much hydrogen.", "A label such as O1 counts that element's sites, in the structure's order.", "The gap in r²SCAN+rVV10 is typically 20 to 30% too narrow, by our tests."], "structure": {"cell": {"a": 6.767, "b": 10.172, "c": 7.671, "beta": 104.35}, "sites": [["Zr", "4e", 0.2408, 0.0419, 0.4635], ["O", "4e", 0.2632, 0.6321, 0.443], ["O", "4e", 0.2484, 0.6298, 0.7898], ["O", "4e", 0.2916, 0.245, 0.9911], ["H", "4e", 0.1171, 0.6178, 0.3907], ["H", "4e", 0.2322, 0.1951, 0.0754], ["H", "4e", 0.2697, 0.628, 0.6671], ["H", "4e", 0.2832, 0.1898, 0.8839], ["H", "4e", 0.2718, 0.7192, 0.8417], ["H", "4e", 0.3266, 0.5663, 0.3829], ["F", "4e", 0.0646, 0.6079, 0.0467], ["F", "4e", 0.1318, 0.1062, 0.2037], ["F", "4e", 0.2732, 0.087, 0.7281], ["F", "4e", 0.4833, 0.58, 0.1131]], "relaxed_in": "r²SCAN+rVV10", "before_relaxation": {"source": "a calculated one from the Materials Project", "space_group": "P2_1/c", "cell": {"a": 6.878, "b": 10.764, "c": 7.749, "beta": 100.13}, "sites": [["Zr", "4e", 0.2432, 0.0454, 0.4609], ["O", "4e", 0.2354, 0.6417, 0.4378], ["O", "4e", 0.2561, 0.6214, 0.792], ["O", "4e", 0.2767, 0.2498, 0.974], ["H", "4e", 0.0974, 0.6229, 0.3824], ["H", "4e", 0.2356, 0.1999, 0.0696], ["H", "4e", 0.2536, 0.6251, 0.6624], ["H", "4e", 0.2635, 0.1956, 0.8681], ["H", "4e", 0.2633, 0.7066, 0.8422], ["H", "4e", 0.3136, 0.5825, 0.3826], ["F", "4e", 0.0658, 0.5981, 0.0568], ["F", "4e", 0.1573, 0.1059, 0.2022], ["F", "4e", 0.263, 0.0955, 0.7185], ["F", "4e", 0.4699, 0.5781, 0.1067]]}}, "values": {"formation_energy_eV_per_atom": -2.157, "energy_above_hull_meV_per_atom": 0, "cohesive_energy_eV_per_atom": 4.45, "band_gap_eV": 5.96, "gap_is_direct": true, "least_direct_gap_eV": 5.96, "density_g_per_cm3": 2.87, "volume_Å3_per_atom": 9.14, "magnetic_order": "none", "dimensions_of_bonding": 1, "is_polar": false, "nearest_neighbours_Å": {"O–H": 0.97, "H–F": 1.58, "Zr–F": 2.04}, "neighbours": {"Zr": "6 F at 2.04 to 2.16 Å and 2 O at 2.20 and 2.21 Å [ZrF₆O₂ square antiprism]", "O1": "2 H at 0.97 and 0.98 Å (103° apart)", "O2 and O3": "2 H at 0.98 to 0.99 Å (108 to 111° apart) and 1 Zr at 2.20 to 2.21 Å", "H1, H2 and H4": "1 O at 0.98 to 0.99 Å, facing 1 F at 1.58 to 1.66 Å (O–H···F 173 to 176°)", "H3 and H5": "1 O at 0.99 Å, facing 1 O at 1.71 Å (O–H···O 168 to 170°)", "H6": "1 O at 0.97 Å, facing 1 F at 1.94 Å (O–H···F 144°)", "F1 and F4": "2 Zr at 2.13 to 2.16 Å (111 to 112° apart)", "F2 and F3": "1 H at 1.58 to 1.61 Å (bonded to another atom) and 1 Zr at 2.04 to 2.05 Å"}, "shortest_distances_of_other_pairs_Å": {"Zr–Zr": 3.52}, "lowest_mixture_of_other_formulas": [{"formula": "H2O", "space_group": "R-3", "share_of_atoms": 0.643, "formation_energy_eV_per_atom": -1.067, "structure_is_from": "the Materials Project"}, {"formula": "ZrF4", "space_group": "P2_1/c", "share_of_atoms": 0.357, "formation_energy_eV_per_atom": -4.088, "structure_is_from": "the Materials Project"}], "energy_above_that_mixture_meV_per_atom": -12}, "measured": ["Measured on ZrF4(H2O)3 (P-1): density 2.792 g/cm³ (single crystal).", "Measured on ZrF4(H2O)3 (phase not stated): formation enthalpy -674.6 kcal/mol (solution calorimetry).", "Measured on ZrH6O3F4 (P-1): volume 9.37 Å³/atom (diffraction)."], "notes_on_the_results": {"notes": ["DFT reaches this structure both by itself and after a learned potential has taken the relaxation's first steps. No distortion of lower symmetry was looked for, except any that an order of spins or orbitals brings, so the crystal may be unstable against one.", "Through its 2 O and 6 F, Zr shares edges with 2 Zr.", "The strongest bonds, judged by their lengths, form chains and separate H₂O groups, and the shortest contact between those is H–F at 1.58 Å. That joins two of one kind of part, and not parts of different kinds. Between atoms other than H it is O–F at 2.56 Å.", "The formation energy is relative to ω-Zr (lower in r²SCAN+rVV10 than its usual form), O₂ molecules, H₂ molecules and F₂ molecules.", "Another structure of this formula, a measured one (COD 2106316) in space group P-1, lies 3 meV per atom below the crystal, which counts as a tie, and its volume is about 2% smaller.", "The relaxed crystal is itself among the listed phases, one from the Materials Project, and the Materials Project or the COD lists a sample in its space group.", "No moments survive from a start with parallel spins.", "The band gap is direct, at Γ. The valence bands are as high at a point near k = (0.12, 0, −0.23), to within 0.01 eV. Here k is in the reciprocal axes of the conventional cell."]}, "run_times": {"relaxation_and_ground_state": ["The learned potential PET-MAD, first guess at the structure, which DFT may not use (56 atoms): 24 s on 4 vCPUs (Intel Xeon).", "r²SCAN+rVV10 single point, 2 runs (56 atoms, 20 k-points, spin-polarised): 13 to 15 s each on 16 vCPUs (AMD EPYC).", "r²SCAN+rVV10 relaxation, 4 runs (56 atoms): from 11 s (12 k-points, 4 steps) to 27 s (20 k-points, 11 steps) on 16 vCPUs, summing to 75 s.", "r²SCAN+rVV10 single point with band energies, 2 runs (56 atoms, 20 k-points): 12 s (bands at 15 k-points) and 23 s (bands at 65 k-points) on 16 vCPUs (AMD EPYC).", "Together these used 38 vCPU-minutes."]}}